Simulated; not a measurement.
{"formula": "ScSbSe3", "space_group": "P2_1/m", "property": "phonon spectrum", "method": {"name": "harmonic phonons by finite displacements in r²SCAN+rVV10", "program": "The DFT code for the forces and phonopy 4.13 for the interpolation, with our own scripts for the force constants and sums", "known_error": "In our tests of r²SCAN on insulators without moments, the highest optical frequency at Γ, without any longitudinal shift, was typically 1.3% from the measured one (91 crystals) and the entropy at 298 K 1.2% (62), with nine in ten within about 6 and 4%, but one soft polar mode was 30% too low."}, "notes": ["The force constants are from frozen waves at 8 distinct wavevectors, on a superlattice that is at least 7 Å across.", "The LO–TO splitting is from Born charges and ε∞ found by perturbation theory with r²SCAN.", "The optical frequencies at Γ are without the shift of the longitudinal modes.", "The sums over the modes are given whether or not the crystal survives to each temperature, and leave out anharmonicity and thermal expansion.", "An instability between the calculated wavevectors could be missed, as could a weak one to a uniform strain.", "The Debye temperature is that of a Debye spectrum with the same mean frequency, and can lie far from the usual one, which rests on the sound waves.", "The dispersion's lines are in the reciprocal axes of the conventional cell, and run from Γ up to the wave that doubles the primitive cell. A point with * is interpolated, which is least sure for the lowest branches, and can make a real mode imaginary. At ζ = 0 the longitudinal modes have their shift for that direction. On a superlattice under 10 Å across, a low mode with * can be off by half or more, as one was in our test of HfVGe.", "Wavevectors q are in the reciprocal axes of the conventional cell.", "The values leave out spin–orbit coupling.", "The remaining notes are on the crystal's structure and ground state.", "Without spin–orbit coupling, a narrow gap in r²SCAN+rVV10 of a compound of Sb, Te, Hg or Tl can be too wide as well as too narrow."], "caution": "Some of these results are doubtful; see the notes after them.", "structure": {"cell": {"a": 7.007, "b": 3.888, "c": 9.657, "beta": 89.94}, "sites": [["Sc", "2e", 0.0688, 0.25, 0.326], ["Sb", "2e", 0.4195, 0.25, 0.7017], ["Se", "2e", 0.0876, 0.25, 0.8323], ["Se", "2e", 0.397, 0.25, 0.1587], ["Se", "2e", 0.7772, 0.25, 0.5095]], "relaxed_in": "r²SCAN+rVV10", "starting_structure": "a calculated one from the Alexandria database"}, "values": {"has_imaginary_modes": false, "highest_frequency_cm-1": 285, "optical_frequencies_at_gamma_cm-1": [52, 61, 63, 77, 77, 84, 94, 108, 109, 117, 130, 130, 137, 146, 150, 161, 164, 175, 176, 184, 187, 189, 193, 222, 239, 263, 268], "highest_longitudinal_frequency_at_gamma_cm-1": 285, "frequencies_at_zone_boundary_cm-1": {"q = (0, 0, 1/2)": [14, 17, 34, 50, 59, 60, 76, 77, 84, 91, 106, 110, 118, 130, 132, 136, 144, 151, 162, 163, 175, 178, 183, 187, 189, 193, 218, 249, 264, 277], "q = (1/2, 0, 1/2)": [40, 44, 52, 54, 57, 69, 73, 76, 84, 93, 99, 103, 119, 124, 128, 146, 147, 150, 162, 167, 174, 176, 183, 189, 202, 211, 224, 233, 255, 278], "q = (1/2, 0, 0)": [44, 45, 49, 53, 64, 70, 73, 81, 82, 89, 98, 100, 119, 125, 128, 145, 148, 148, 163, 168, 172, 177, 183, 189, 203, 210, 222, 233, 258, 281], "q = (1/2, 1/2, 0)": [64, 64, 70, 70, 83, 83, 95, 95, 110, 110, 119, 119, 130, 130, 137, 137, 153, 153, 164, 164, 165, 165, 181, 181, 196, 196, 218, 218, 260, 260], "q = (1/2, 1/2, 1/2)": [64, 64, 70, 70, 82, 82, 95, 95, 109, 109, 121, 121, 129, 129, 138, 138, 153, 153, 164, 164, 165, 165, 182, 182, 196, 196, 216, 216, 261, 261], "q = (0, 1/2, 1/2)": [66, 66, 79, 79, 89, 89, 92, 92, 107, 107, 119, 119, 127, 127, 137, 137, 158, 158, 161, 161, 167, 167, 188, 188, 195, 195, 208, 208, 259, 259], "q = (0, 1/2, 0)": [66, 66, 79, 79, 89, 89, 91, 91, 107, 107, 121, 121, 127, 127, 136, 136, 159, 159, 161, 161, 167, 167, 187, 187, 195, 195, 210, 210, 257, 257]}, "dispersion_cm-1": {"(ζ, 0, 0)": {"ζ = 0": [0, 0, 0, 52, 61, 63, 77, 77, 85, 94, 109, 115, 117, 130, 131, 137, 146, 150, 161, 164, 175, 184, 187, 189, 189, 221, 222, 247, 263, 282], "ζ = 1/4*": [22, 27, 44, 53, 62, 66, 74, 75, 81, 91, 107, 114, 118, 124, 129, 139, 146, 150, 161, 168, 176, 182, 185, 189, 191, 218, 222, 240, 260, 282], "ζ = 1/2": [44, 45, 49, 53, 64, 70, 73, 81, 82, 89, 98, 100, 119, 125, 128, 145, 148, 148, 163, 168, 172, 177, 183, 189, 203, 210, 222, 233, 258, 281]}, "(0, ζ, 0)": {"ζ = 0": [0, 0, 0, 52, 61, 63, 77, 81, 84, 94, 108, 109, 122, 130, 131, 137, 146, 158, 161, 164, 175, 176, 184, 187, 193, 222, 239, 252, 263, 268], "ζ = 1/4*": [45, 47, 57, 68, 77, 85, 89, 96, 104, 104, 111, 120, 123, 125, 131, 140, 150, 161, 163, 164, 171, 174, 179, 183, 210, 210, 233, 237, 239, 258], "ζ = 1/2": [66, 66, 79, 79, 89, 89, 91, 91, 107, 107, 121, 121, 127, 127, 136, 136, 159, 159, 161, 161, 167, 167, 187, 187, 195, 195, 210, 210, 257, 257]}, "(0, 0, ζ)": {"ζ = 0": [0, 0, 0, 52, 61, 63, 77, 77, 85, 94, 108, 109, 117, 130, 131, 137, 146, 150, 162, 164, 175, 176, 184, 187, 189, 193, 222, 247, 263, 277], "ζ = 1/4*": [10, 12, 22, 51, 60, 62, 76, 77, 84, 92, 107, 110, 118, 131, 131, 137, 145, 150, 162, 164, 174, 177, 184, 187, 189, 193, 220, 248, 263, 277], "ζ = 1/2": [14, 17, 34, 50, 59, 60, 76, 77, 84, 91, 106, 110, 118, 130, 132, 136, 144, 151, 162, 163, 175, 178, 183, 187, 189, 193, 218, 249, 264, 277]}}, "density_of_states": {"bin_width_cm-1": 20, "percent_of_modes": [0, 2, 6, 11, 11, 9, 13, 9, 13, 8, 7, 4, 6, 2, 0]}, "mean_frequency_cm-1": 141, "mean_frequency_by_element_cm-1": {"Sc": 194, "Sb": 112, "Se": 132}, "debye_temperature_of_the_mean_frequency_K": 270, "widest_gap_cm-1": 0, "zero_point_energy_meV_per_atom": 26.2, "vibrational_free_energy_meV_per_atom": {"50 K": 25, "100 K": 20, "200 K": -2, "298 K": -36, "600 K": -184, "1000 K": -440}, "vibrational_entropy_J_per_K_mol_atoms": {"50 K": 4.9, "100 K": 14.3, "200 K": 28.5, "298 K": 37.8, "600 K": 54.8, "1000 K": 67.5}, "isochoric_heat_capacity_J_per_K_mol_atoms": {"50 K": 9.2, "100 K": 17.7, "200 K": 22.7, "298 K": 23.9, "600 K": 24.7, "1000 K": 24.8}, "isochoric_specific_heat_at_298_K_J_per_g_K": 0.296, "mean_on_site_force_constant_N_per_m": {"Sc": 109, "Sb": 117, "Se": 92}, "rms_displacement_along_one_axis_at_298_K_Å": {"Sc": 0.099, "Sb": 0.107, "Se": 0.101}, "rms_displacement_along_one_axis_at_0_K_Å": {"Sc": 0.048, "Sb": 0.041, "Se": 0.044}, "rms_displacement_by_axis_at_298_K_Å": {"Sc": {"a": 0.096, "b": 0.091, "c": 0.11}, "Sb": {"a": 0.102, "b": 0.098, "c": 0.12}, "Se": {"a": 0.102, "b": 0.096, "c": 0.106}}}, "ground_state": {"method": "r²SCAN+rVV10", "program": "dft", "energy_above_hull_meV_per_atom": 27, "magnetic_order": "none"}, "notes_on_the_results": {"notes": ["The zone's boundary is listed only where a wave doubles the cell. The softest mode there has 59% of its kinetic energy on Se, 30% on Sb and 12% on Sc, and moves the atoms mostly along b.", "The spectrum has no gap wider than 6 cm⁻¹.", "The displacements are rough, since they rest on long waves that slide layers, chains or molecules past one another."]}, "run_times": {"this_property": ["r²SCAN+rVV10 single point, 83 runs: from 18 s (10 atoms, 240 k-points) to 99 s (20 atoms, 120 k-points) on 16 vCPUs, summing to 72 min.", "r²SCAN DFPT permittivity and Born charges with their ground state (10 atoms, 96 k-points, further k-points of its own for the field's response): 43 s on 16 vCPUs (AMD EPYC).", "phonopy, phonon spectrum and thermal properties from given force constants (10 atoms): 2 s on 4 vCPUs (Intel Xeon).", "phonopy, phonon density of states from given force constants (10 atoms): 2 s on 4 vCPUs (Intel Xeon).", "phonopy, phonon dispersion from given force constants (10 atoms): 1 s on 4 vCPUs (Intel Xeon).", "Together these used 19 vCPU-hours."]}}